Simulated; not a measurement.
{"formula": "Y2I3", "space_group": "C2/m", "property": "electric field gradients and quadrupole couplings", "method": {"name": "r²SCAN+rVV10", "program": "dft", "known_error": "In our tests on 74 crystals, 83 quadrupole couplings of various elements lay typically 10% from the measured ones, and within 25% four times in five, though small ones can be far off."}, "notes": ["The gradients are for atoms at rest. Vzz is the tensor's principal value of largest size. A coupling is the size of eQVzz/h, for the isotope's tabulated quadrupole moment Q (Stone, IAEA, INDC(NDS)-0833, 2021). A site's number counts its element's sites in the structure's order.", "Spin–orbit coupling is left out, which can move the gradients at and beside I. In our tests it moved some heavy elements' by next to nothing, and Bi's in Bi₂Se₃ by over half."], "caution": "The crystal's structure or ground state is in some doubt; see the notes after the results.", "values": {"sites": {"Y1": {"Vzz_1e21_V_per_m2": -1.26, "asymmetry": 0.61}, "Y2": {"Vzz_1e21_V_per_m2": 7.13, "asymmetry": 0.04}, "I1": {"Vzz_1e21_V_per_m2": -6.82, "asymmetry": 0.24, "Vzz_axis": "at 87° to its shortest bond (to Y)", "isotope": "127I", "quadrupole_coupling_size_MHz": 113, "highest_NQR_line_MHz": 33.7}, "I2": {"Vzz_1e21_V_per_m2": 11.0, "asymmetry": 0.23, "Vzz_axis": "at 34° to its shortest bond (to Y)", "isotope": "127I", "quadrupole_coupling_size_MHz": 183, "highest_NQR_line_MHz": 54.4}, "I3": {"Vzz_1e21_V_per_m2": 9.35, "asymmetry": 0.25, "Vzz_axis": "at 38° to its shortest bond (to Y)", "isotope": "127I", "quadrupole_coupling_size_MHz": 156, "highest_NQR_line_MHz": 46.1}}}, "structure": {"cell": {"a": 18.617, "b": 4.067, "c": 10.879, "beta": 109.92}, "sites": [["Y", "4i", 0.0805, 0, 0.4649], ["Y", "4i", 0.4212, 0, 0.252], ["I", "4i", 0.1438, 0, 0.964], ["I", "4i", 0.294, 0, 0.3678], ["I", "4i", 0.4179, 0, 0.7546]], "relaxed_in": "r²SCAN+rVV10", "starting_structure": "a calculated one from the Alexandria database"}, "ground_state": {"method": "r²SCAN+rVV10", "program": "dft", "energy_above_hull_meV_per_atom": 27, "magnetic_order": "none"}, "notes_on_the_results": {"notes": ["By Löwdin's projections, I1's p orbital along the axis of Vzz holds 1.84 electrons, and the two across it 1.76 each on average; I2's p orbital along the axis of Vzz holds 1.72 electrons, and the two across it 1.79 each on average; I3's p orbital along the axis of Vzz holds 1.71 electrons, and the two across it 1.78 each on average. These counts move charge from anions to cations, so they compare only between sites with like neighbours, and to about 0.03 electron. In our tests an imbalance of under 0.2 electron followed the gradient poorly.", "The remaining notes are on the crystal's structure and ground state.", "At its size, the gap in r²SCAN+rVV10 is typically 20 to 40% too narrow, by our tests, and can be under half the real one."]}, "run_times": {"this_property": ["r²SCAN+rVV10 single point with electric field gradients (10 atoms, 108 k-points): 13 s on 16 vCPUs (AMD EPYC).", "r²SCAN+rVV10 single point (10 atoms, 108 k-points): 15 s on 16 vCPUs (AMD EPYC).", "Together these used 7.5 vCPU-minutes."]}}